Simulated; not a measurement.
{"formula": "Ba2HfTe2S2", "space_group": "I4/mmm", "property": "lattice thermal conductivity", "of": {"temperature_K": 600}, "method": {"name": "the phonons' Boltzmann equation with three-phonon, four-phonon and isotope scattering, and wave-like tunnelling between branches, on forces from r²SCAN+rVV10", "program": "The DFT code, phono3py 4.13 and FourPhonon 1.3, with our own scripts for the force constants", "known_error": "In our test of r²SCAN near 300 K on 7 crystals with such strongly damped phonons, it was typically a factor of 1.4 from the measured value, and mostly too low."}, "notes": ["The crystal is taken as perfectly ordered, and any mixing of its elements on one kind of site, as in a solid solution, would usually lower the conductivity, and greatly if their masses differ widely.", "The conductivity is a mean over directions, for the perfect lattice as it is at 0 K, whether or not that survives to this temperature.", "The force constants were fitted to the forces in 98 randomly displaced supercells, with Born charges found by perturbation theory with r²SCAN.", "The strongest bonds set the cubic forces' share, which says little of a loosely held atom.", "The carriers' medians are weighted by the heat that each mode carries, and that of the free path needn't be the product of the other two. These medians follow whichever modes still carry the heat, so more scattering can raise them.", "The carriers' speed along a direction is only its part that way, and the figures that name no direction are of the mean.", "Branches are counted from the lowest at each wavevector.", "The phonons' mesh has 2,250 wavevectors, and a listed mode's share of the heat is that of all its equivalent wavevectors together. The modes nearest Γ also stand for the longer waves that the mesh misses, so their shares, and those of the lowest frequencies, depend on the mesh. The four-phonon rates are sampled at random, so the lifetime and share of a mode that is scattered mostly that way can be far off.", "Tunnelling between branches is in the conductivity, and is left out of the shares of the heat and of the medians.", "Wavevectors q are in the reciprocal axes of the conventional cell.", "The values leave out spin–orbit coupling.", "The remaining notes are on the crystal's structure and ground state.", "The ground state's two gaps alone don't show whether spin–orbit coupling has inverted the bands.", "With spin–orbit coupling a gap in r²SCAN+rVV10 is usually too narrow, unless the bands are inverted, so it needn't be nearer the real one than the gap without."], "caution": "Some of these results are doubtful; see the notes after them.", "structure": {"cell": {"a": 4.995, "c": 17.385}, "sites": [["Ba", "4e", 0, 0, 0.3689], ["Hf", "2a", 0, 0, 0], ["Te", "4e", 0, 0, 0.1674], ["S", "4c", 0, 0.5, 0]], "relaxed_in": "r²SCAN+rVV10", "starting_structure": "a guess, made by putting other elements into another crystal's structure, and relaxing or resizing it with learned potentials"}, "values": {"conductivity_W_per_m_K": 1.5, "conductivity_by_axis_W_per_m_K": {"a": 1.8, "b": 1.8, "c": 0.81}, "isotopically_pure_conductivity_W_per_m_K": 1.5, "conductivity_in_100_nm_grains_W_per_m_K": 1.2, "conductivity_by_axis_within_one_100_nm_grain_W_per_m_K": {"a": 1.5, "b": 1.5, "c": 0.54}, "frequency_below_which_heat_is_carried_in_100_nm_grains_cm-1": {"50%": 52, "90%": 148}, "percent_of_heat_by_the_lowest_three_branches_in_100_nm_grains": 57, "lattice_thermal_diffusivity_mm2_per_s": 1.1, "isochoric_heat_capacity_MJ_per_m3_K": 1.32, "heat_carriers": {"median_free_path_nm": 11, "median_speed_km_per_s": 1.9, "median_lifetime_ps": 5.4, "percent_of_heat_capacity_that_carries_half_the_heat": 2.0}, "heat_carriers_along_the_best_direction": {"median_speed_km_per_s": 1.7, "median_lifetime_ps": 4.7, "percent_of_heat_capacity_that_carries_half_the_heat": 1.6}, "heat_carriers_along_the_worst_direction": {"median_speed_km_per_s": 1.6, "median_lifetime_ps": 11, "percent_of_heat_capacity_that_carries_half_the_heat": 0.17}, "frequency_below_which_heat_is_carried_cm-1": {"50%": 42, "90%": 135}, "percent_of_heat_by_frequency_cm-1": {"0 to 20": 18, "20 to 40": 28, "40 to 60": 20, "60 to 80": 12, "80 to 100": 5, "100 to 120": 4, "120 to 140": 4, "140 to 160": 4, "over 160": 5}, "percent_of_heat_by_branch": {"1": 24, "2": 23, "3": 19, "4": 5, "5": 3, "6": 3, "7 to 21": 24}, "modes_that_carry_the_most_heat": [{"branch": 3, "at": "q = (1/15, 0, 1/5)", "equivalent_wavevectors": 8, "frequency_cm-1": 22, "speed_km_per_s": 3.7, "lifetime_ps": 28, "percent_of_heat": 3.1}, {"branch": 1, "at": "q = (1/15, 0, 0)", "equivalent_wavevectors": 4, "frequency_cm-1": 8, "speed_km_per_s": 1.7, "lifetime_ps": 170, "percent_of_heat": 2.5}, {"branch": 2, "at": "q = (0, 0, 1/5)", "equivalent_wavevectors": 2, "frequency_cm-1": 6, "speed_km_per_s": 1.6, "lifetime_ps": 440, "percent_of_heat": 2.4}, {"branch": 1, "at": "q = (0, 0, 1/5)", "equivalent_wavevectors": 2, "frequency_cm-1": 6, "speed_km_per_s": 1.6, "lifetime_ps": 440, "percent_of_heat": 2.4}, {"branch": 3, "at": "q = (1/15, 0, 0)", "equivalent_wavevectors": 4, "frequency_cm-1": 19, "speed_km_per_s": 4.1, "lifetime_ps": 25, "percent_of_heat": 2.2}, {"branch": 3, "at": "q = (1/15, 1/15, 1/5)", "equivalent_wavevectors": 8, "frequency_cm-1": 29, "speed_km_per_s": 3.9, "lifetime_ps": 11, "percent_of_heat": 1.3}, {"branch": 2, "at": "q = (1/15, 0, 4/5)", "equivalent_wavevectors": 8, "frequency_cm-1": 28, "speed_km_per_s": 2.8, "lifetime_ps": 21, "percent_of_heat": 1.0}, {"branch": 3, "at": "q = (2/15, 1/15, 1/5)", "equivalent_wavevectors": 16, "frequency_cm-1": 41, "speed_km_per_s": 3.3, "lifetime_ps": 7.0, "percent_of_heat": 1.0}], "heat_capacity_weighted_anharmonic_linewidth_percent_of_frequency": 5.7, "cubic_forces_at_classical_thermal_displacements_percent_of_harmonic": 25, "four_phonon_percent_of_heat_carrying_phonons_scattering": 17, "tunnelling_percent_of_conductivity": 12}, "ground_state": {"method": "r²SCAN+rVV10", "program": "dft", "energy_above_hull_meV_per_atom": 0, "magnetic_order": "none"}, "notes_on_the_results": {"notes": ["The conductivity would be 23% higher without four-phonon scattering, and unchanged in the relaxation-time approximation.", "Our own correction for the longest sound waves, which phono3py's mesh samples poorly, gives 7% of the conductivity.", "The grains' walls are taken to scatter every phonon. The conductivity in grains includes 0.18 W/(m K) of tunnelling, which was calculated again with the walls' scattering added to the modes' widths. The values by axis within one grain include tunnelling.", "Tunnelling isn't calculated again for the mean values without four-phonon scattering and with one isotope of each element, but is held at 0.18 W/(m K).", "By the fitted force constants, the lowest optical mode at Γ is 52 cm⁻¹, moving the atoms mostly perpendicular to c, with 57% of its kinetic energy on Ba and 43% on Te; and the lowest mode of the waves that double the cell, at the zone-boundary point q = (0, 0, 1), is 21 cm⁻¹, moving the atoms mostly perpendicular to c, with 35% of its kinetic energy on Ba, 28% on Te and 28% on Hf. Under 40 cm⁻¹ the fit can be off by tens of cm⁻¹, and can hide a weak instability. A mode can be low because its atoms are heavy, so these shares needn't show which atom is held most loosely.", "At 600 K its phonons are strongly damped. Heat then also shifts their frequencies, which is left out, and can change the value by a third or more.", "A separate calculation of its harmonic spectrum, by frozen waves, found no imaginary mode at its own wavevectors.", "The remaining notes are on the crystal's structure and ground state.", "In r²SCAN+rVV10, a gap as narrow as this crystal's is often half the real one, or less."]}, "run_times": {"this_property": ["Drawing of randomly displaced supercells: 1 s on 4 vCPUs (Intel Xeon).", "r²SCAN+rVV10 single point, 102 runs: from 14 s (28 atoms, 24 k-points) to 38 s (35 atoms, 36 k-points) on 16 vCPUs (AMD EPYC), summing to 37 min.", "r²SCAN DFPT permittivity and Born charges with their ground state (7 atoms, 243 k-points, further k-points of its own for the field's response): 41 s on 16 vCPUs (AMD EPYC).", "phono3py and FourPhonon, phonon Boltzmann transport with three-phonon scattering and randomly sampled four-phonon processes, after a fit of force constants to given forces (7 atoms, 2,250 three-phonon q-points): 4.0 min on 16 vCPUs (AMD EPYC).", "Together these used 11 vCPU-hours."]}}